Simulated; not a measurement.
{"formula": "SrNiGa4", "space_group": "Cmcm", "property": "orbital make-up of the electronic states", "method": {"name": "r²SCAN, with Löwdin's projections of the states", "program": "our DFT code", "known_error": "In our tests on 61 crystals, our DFT code and VASP agreed within 0.05 eV on a centre and 1 point on a share nine times in ten, but another choice of orbitals often changes a share by 10 to 60% of itself, and typically moves a centre by 0.1 eV, or by 0.3 for an early metal's d and 0.7 for a metal's p."}, "notes": ["Our DFT code projects the states on free atoms' orbitals, made orthogonal by Löwdin's method, and our own script averages over energy, so counts and shares are approximate.", "A shell's centre is the mean energy of the middle 80% of its filled states, over all its element's atoms, and its marks are the means around their 10% and 90% points. Its count includes its share of the bonds, so a formally empty shell has one too.", "Energies are from the Fermi level, and states are counted down to −12 eV, or −17 for Ga 4s and Ga 4p. A shell may have gaps between its marks, so its centre is a mean and needn't be a level. Weight in a distant band can pull a mark far out, and the centre too.", "Densities of states are of both spins, and are converged to about 5%, except beside narrow peaks and in dips. Those at the Fermi level are averaged over about 0.1 eV, so beside a steep edge they take in its tail.", "The rest of the states lies in shells that aren't named, such as most elements' outer s, or in no orbital, as between the atoms. Most metals' empty p shells aren't projected on, so their neighbours' counts and shares take in part of that weight.", "The empty d shell of Sr is projected on for the shares, and not for the counts.", "The d shell of Sr is wide enough to take in part of the neighbours' states, so its weight at the Fermi level can be too high."], "structure": {"cell": {"a": 4.163, "b": 16.002, "c": 6.632}, "sites": [["Sr", "4c", 0, 0.3825, 0.25], ["Ni", "4c", 0, 0.7229, 0.25], ["Ga", "4a", 0, 0, 0], ["Ga", "4c", 0, 0.5767, 0.25], ["Ga", "8f", 0, 0.1926, 0.0553]], "relaxed_in": "r²SCAN", "starting_structure": "a calculated one from the Alexandria database"}, "values": {"filled_shells": {"Ni 3d": {"electrons_per_atom": 8.9, "centre_eV": -2.13, "lower_mark_eV": -3.3, "upper_mark_eV": -1.1}, "Ga 4s": {"electrons_per_atom": 1.2, "centre_eV": -6.03, "lower_mark_eV": -9.2, "upper_mark_eV": -2.2}, "Ga 4p": {"electrons_per_atom": 2.2, "centre_eV": -3.05, "lower_mark_eV": -7.6, "upper_mark_eV": -0.6}}, "states_at_the_fermi_level_per_eV_per_atom": 0.32, "mean_states_per_eV_per_atom_in_ranges_from_the_fermi_level": {"−1.5 to 0 eV": 0.55, "−0.3 to 0 eV": 0.34, "0 to 0.3 eV": 0.3, "0 to 1.5 eV": 0.33}, "shares_at_the_fermi_level_percent": {"Ga 4p": 52, "Ni 3d": 17, "Sr 4d": 15, "Ga 4s": 12, "the rest": 4}, "states_at_the_fermi_level_per_eV_per_atom_of_its_element": {"Sr 4d": 0.29, "Ni 3d": 0.33, "Ga 4s": 0.056, "Ga 4p": 0.25}}, "ground_state": {"method": "r²SCAN", "program": "our DFT code", "energy_above_hull_meV_per_atom": 99, "magnetic_order": "none"}, "notes_on_the_results": {"notes": ["Within 1.5 eV of the Fermi level the density of states, per eV and atom and averaged over about 0.1 eV, is highest (0.77) at the lower end of that range. Within 1.5 eV of the Fermi level it is lowest (0.29) at +0.20 eV."]}, "run_times": {"this_property": ["Our DFT code, r²SCAN single point with density of states, 2 runs (12 atoms, 486 k-points, 2,560-point k-mesh for the density of states): 63 to 72 s each on 16 vCPUs (AMD EPYC).", "Of these, the runs added for the analysis of the shells (methods run: r²SCAN) used 17 vCPU-minutes.", "Of these, the runs added for the analysis of the Fermi level (methods run: r²SCAN) used 19 vCPU-minutes.", "A calculation may also rest on runs that weren't added for it."]}}